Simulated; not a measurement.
{"material": "amorphous Si₂N₂O", "defect": "interstitial Mg", "method": "These results are calculated by density functional theory, in the hybrid HSE06 unless a key names another functional. The film is modelled by 6 periodic cells, with no surface, which were chosen from 32 for a low energy, a wide gap and few dangling bonds. First the learned potential PET-MAD-S 1.6 quenched 1 from the melt at about 60 K/ps, with springs to keep hot anions from pairing; learned NEP potentials quenched 5 from the melt at about 4 K/ps and a chosen density, with springs against gas molecules, and the learned PET-MAD-S 1.6 annealed those. r²SCAN then aged each by keeping whichever of over 100 local disturbances lowered it, and r²SCAN+rVV10 relaxed it to zero stress. Plain r²SCAN then relaxed its atoms once more. Each site is a random hollow of a cell. The film only relaxes about the defect, and isn't melted or annealed with it, so an impurity that was there during growth may be bonded otherwise. The search can move the defect by a bond or more, and to another place at each charge. Our plane-wave PAW DFT code relaxed each charge at fixed volume and spin, first in r²SCAN (500 eV) from distorted starts and from the neighbouring charges' structures, and then in HSE06 (450 eV) from the best of those, at the k-point (¼, ¼, ¼), with Γ too for the band edges. Spin–orbit coupling and zero-point motion are left out. Charged cells have Kumagai and Oba's correction, and vertical levels that of Gake et al., both in our own code, with the film's dielectric constants from perturbation theory in r²SCAN, at Γ in one to three of its cells.", "known_error": "In our tests, mostly on vacancies, H and main-group guests in oxides and nitrides, a site's thermodynamic level in HSE06 moved by 0.05 eV in VASP at the same structures (root mean square), by 0.2 in a cell four times as large, and by 0.2 with 60% more starts, which moved a mean of six sites by 0.1. Most hardly moved, and a few by 1 eV or more. Those starts moved HSE06's vertical levels by 0.4 eV, and formation energies in both HSE06 and r²SCAN by 0.2, apart from two sites in Si₃N₄. Where we compared them, HSE06's gaps of such cells lay from about 1.5 eV under measured ones (SiO₂ and AlN) to about 1 over (Nb₂O₅), so whether a level near an edge is in a real film's gap isn't settled.", "check_against_measurements": "We found no measured level of an identified defect in an amorphous nitride. In HSE06, eleven vertical levels in amorphous oxides were 0.9 eV from measured absorption, photoemission and detrapping energies (root mean square), which misses our bar of 0.6, though an absorption also has the attraction that these leave out. The error in a change was 1.2 eV, against 2.1 for predicting none. HSE06's thermodynamic levels in two silicate glasses failed against redox potentials in melts: under 80% of pairs were in order, and changes were worse than predicting none. A melt compensates each charge and these cells don't, and the errors follow the defect's charge, by about 1 eV for each unit.", "definitions": "A level is the Fermi level at which two relaxed charges are equal in energy, whatever barrier lies between them. A vertical level keeps the atoms of its first charge, and has no attraction between electron and hole. Each method's edges are its own highest filled and lowest empty levels of the same cell with nothing added. They can be tail states, and they and the film's own traps can lie on the miscoordinated atoms that a fast quench leaves. U is the level at which a charge gains an electron less that at which it loses one. It is given only at sites where every carrier is on or beside the defect, and the spin on the Mg changes in both steps with no bond between anions made or broken, so its mean needn't be the difference of the mean levels. A carrier counts as spread if under about half of it lies in a sphere of 15 atoms' volume. So small a cell can't hold a shallow, hydrogen-like state. A state with no unpaired electron is spin-restricted. Each method has its own state of each charge, which is the lowest that it found, except that one with a spread carrier has to be 0.7 eV lower to count, and one with a carrier trapped elsewhere 0.5 eV. Charges that weren't tried can be lower, as the film itself can trap further carriers. A bond is any contact within 0.45 Å of the covalent radii's sum that no third atom bridges at over 80°. Formation energies have the Fermi level at the method's own valence edge, and exchange atoms with hcp Mg. They leave out what the glass itself gained, where undoing the defect shows a gain. If the Mg held all the change, its formal valence would be the charge. An atom's spin or share is that in its Voronoi cell.", "charges_tried": ["+2", "+1", "0"], "site": "5 of 6", "place_angstrom": [2.73, 4.97, 4.33], "the_host_cells_atoms_by_number_of_bonds_in_r2scan": {"N": {"2": 1, "3": 41, "4": 2}, "O": {"2": 22}, "Si": {"4": 43, "5": 1}}, "structure_before_relaxing_made_from_the_r2scan_host": {"lattice_angstrom": [[11.337, 0.254, -0.166], [0.25, 10.984, -0.148], [-0.163, -0.148, 10.613]], "positions_angstrom": {"N1": [8.77, 9.13, 2.86], "N2": [8.17, 6.69, 4.06], "N3": [2.21, 6.44, 2.21], "N4": [10.74, 3.15, 1.56], "N5": [10.92, 9.67, 0.27], "N6": [0.51, 2.91, 10.1], "N7": [9.17, 7.46, 9.51], "N8": [11.46, 5.09, 3.51], "N9": [9.17, 4.62, 10.14], "N10": [5.64, 9.97, 2.73], "N11": [2.77, 4.83, 10.33], "N12": [8.68, 7.69, 6.68], "N13": [3.48, 1.18, 2.65], "N14": [6.34, 8.63, 5.38], "N15": [10.79, 10.63, 2.88], "N16": [7.32, 0.22, 6.13], "N17": [9.13, 4.55, 5.44], "N18": [8.39, 0.29, 0.86], "N19": [7.36, 4.24, 8.06], "N20": [2.13, 9.41, 2.17], "N21": [6.39, 2.25, 1.66], "N22": [6.63, 4.73, 0.22], "N23": [3.69, 10.61, 0.24], "N24": [2.83, 3.4, 8.26], "N25": [6.66, 5.74, 5.85], "N26": [4.66, 9.15, 8.93], "N27": [-0.02, 8.02, 7.86], "N28": [7.24, 9.33, 8.19], "N29": [7.6, 2.59, 5.81], "N30": [10.2, 1.32, 5.37], "N31": [10.31, 1.21, 9.96], "N32": [4.44, 4.2, 2.03], "N33": [9.78, 2.94, 7.61], "N34": [3.45, 2.3, 0.21], "N35": [5.73, 0.41, 10.11], "N36": [-0.3, 5.66, 1.09], "N37": [4.19, 8.08, 0.94], "N38": [4.15, 10.43, 4.59], "N39": [1.0, 0.55, 1.45], "N40": [5.65, 1.64, 4.31], "N41": [7.08, 4.03, 3.27], "N42": [8.21, 1.09, 3.54], "N43": [3.41, 0.74, 8.56], "N44": [2.04, 3.66, 2.07], "O45": [8.64, 6.83, 1.38], "O46": [0.62, 1.98, 3.82], "O47": [2.84, 9.79, 6.75], "O48": [6.75, 6.8, 8.35], "O49": [4.02, 7.91, 3.65], "O50": [6.67, 9.06, 0.22], "O51": [5.06, 2.29, 6.97], "O52": [0.52, 1.46, 7.72], "O53": [2.27, 8.54, 9.3], "O54": [2.73, 1.44, 6.12], "O55": [5.36, 10.58, 6.89], "O56": [0.43, 7.13, 10.02], "O57": [11.25, 7.84, 2.88], "O58": [0.29, 3.57, 5.98], "O59": [11.05, 6.5, 5.73], "O60": [10.46, 8.98, 5.14], "O61": [1.41, 10.69, 4.75], "O62": [4.72, 5.31, 7.98], "O63": [9.66, 9.9, 8.8], "O64": [2.25, 6.2, 8.05], "O65": [7.69, 2.3, 9.94], "O66": [6.42, 7.59, 2.35], "Si67": [3.5, 2.73, 1.89], "Si68": [10.39, 7.86, 6.36], "Si69": [8.01, 7.57, 2.63], "Si70": [0.58, 3.35, 2.93], "Si71": [7.11, 1.43, 0.35], "Si72": [10.76, 5.04, 5.11], "Si73": [2.3, 3.22, 9.9], "Si74": [8.93, 10.81, 2.35], "Si75": [6.29, 5.47, 7.53], "Si76": [9.74, 10.73, 10.17], "Si77": [7.59, 3.95, 9.79], "Si78": [2.58, -0.01, 1.77], "Si79": [4.69, 0.44, 3.59], "Si80": [3.08, 7.94, 2.29], "Si81": [6.16, 4.05, 1.64], "Si82": [10.33, 8.99, 3.55], "Si83": [6.17, 1.63, 5.98], "Si84": [8.44, 3.68, 6.85], "Si85": [0.15, 1.75, 0.7], "Si86": [1.32, 7.36, 8.69], "Si87": [10.75, 4.36, 0.34], "Si88": [8.49, 1.17, 5.27], "Si89": [0.49, 6.15, 2.53], "Si90": [9.52, 6.41, 0.11], "Si91": [6.78, 9.85, 6.6], "Si92": [10.94, 2.48, 6.42], "Si93": [6.19, 9.74, 9.46], "Si94": [2.82, 10.85, 5.51], "Si95": [10.83, 2.22, 8.73], "Si96": [7.42, 7.27, 5.51], "Si97": [6.92, 2.29, 3.3], "Si98": [4.01, 0.77, 10.15], "Si99": [7.69, 5.04, 4.53], "Si100": [-0.05, 0.58, 4.32], "Si101": [3.54, 8.89, 10.19], "Si102": [3.5, 2.04, 7.45], "Si103": [8.02, 7.8, 8.29], "Si104": [5.09, 9.05, 4.19], "Si105": [0.59, 9.96, 1.65], "Si106": [10.56, 8.5, 9.36], "Si107": [3.0, 5.06, 1.48], "Si108": [4.04, 10.19, 7.76], "Si109": [3.27, 5.05, 8.63], "Si110": [5.71, 8.76, 1.49], "Mg111": [2.73, 4.97, 4.33]}}, "gap_in_hse06_ev": 4.71, "gap_in_r2scan_ev": 3.81, "levels": [{"charges": "+2/+1", "above_valence_edge_in_hse06_ev": 2.18, "below_conduction_edge_in_hse06_ev": 2.53, "above_valence_edge_in_r2scan_ev": 1.61}, {"charges": "+1/0", "above_valence_edge_in_hse06_ev": 3.01, "below_conduction_edge_in_hse06_ev": 1.7, "above_valence_edge_in_r2scan_ev": 2.62}], "vertical_levels": [{"from_charge": "+2", "to_charge": "+1", "above_valence_edge_in_hse06_ev": 3.59, "below_conduction_edge_in_hse06_ev": 1.12}, {"from_charge": "+1", "to_charge": "+2", "above_valence_edge_in_hse06_ev": 1.06, "below_conduction_edge_in_hse06_ev": 3.65}, {"from_charge": "+1", "to_charge": "0", "above_valence_edge_in_hse06_ev": 4.15, "below_conduction_edge_in_hse06_ev": 0.56}, {"from_charge": "0", "to_charge": "+1", "above_valence_edge_in_hse06_ev": 1.68, "below_conduction_edge_in_hse06_ev": 3.03}], "u_by_charge_in_hse06_ev": {"+1": 0.83}, "states_in_hse06": [{"charge": "+2", "unpaired_electrons": 0, "lowest_of_the_charges_tried_at_fermi_levels": "below 2.18 eV", "formation_energy_in_r2scan_ev": -2.34, "correction_included_in_hse06_ev": 1.43, "bonds_of_the_added_Mg": "N at 2.25, O at 2.26, N at 2.41, N at 2.45, O at 2.51 Å", "unpaired_electrons_tried_in_either_method": [0], "starts": {"HSE06": 1, "r²SCAN": 7}, "largest_force_ev_per_angstrom": 0.018, "relaxed_positions_of_atoms_that_moved_over_0.15_angstrom": {"N25": [6.55, 5.75, 5.71], "N32": [4.47, 4.33, 2.12], "O49": [4.13, 7.74, 3.66], "Mg111": [5.2, 5.75, 3.7]}}, {"charge": "+1", "unpaired_electrons": 1, "carriers": "on or beside the defect", "lowest_of_the_charges_tried_at_fermi_levels": "above 2.18 eV and below 3.01 eV", "formation_energy_in_r2scan_ev": -0.73, "correction_included_in_hse06_ev": 0.43, "bonds_of_the_added_Mg": "N at 2.26, N at 2.42 Å", "atoms_with_most_spin": [{"atom": "Mg111", "spin": 0.66}], "unpaired_electrons_tried_in_either_method": [1], "starts": {"HSE06": 1, "r²SCAN": 17}, "largest_force_ev_per_angstrom": 0.038, "relaxed_positions_of_atoms_that_moved_over_0.15_angstrom": {"N41": [6.94, 4.06, 3.35], "Mg111": [4.78, 4.56, 4.3]}}, {"charge": "0", "unpaired_electrons": 0, "carriers": "on or beside the defect", "lowest_of_the_charges_tried_at_fermi_levels": "above 3.01 eV", "formation_energy_in_r2scan_ev": 1.88, "bonds_of_the_added_Mg": "none", "other_minima": [{"uncorrected_energy_over_this_in_hse06_ev": 0.28, "unpaired_electrons": 0}, {"uncorrected_energy_over_this_in_hse06_ev": 0.7, "unpaired_electrons": 2, "carriers": "some trapped elsewhere in the film"}], "unpaired_electrons_tried_in_either_method": [0, 2], "starts": {"HSE06": 3, "r²SCAN": 25}, "largest_force_ev_per_angstrom": 0.007, "relaxed_positions_of_atoms_that_moved_over_0.15_angstrom": {"Mg111": [3.56, 4.91, 4.99]}}]}